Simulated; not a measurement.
{"material": "amorphous SiO₂/largely crystalline HfO₂ with an oxide layer of V", "family": "dipole layers between amorphous silica and largely crystalline hafnia", "design": {"dopant": "V", "codopant": null, "share": 50}, "added_cations_1e14_per_cm2": {"V": 7.26}, "method": "Learned potentials made this structure. NEP89 quenched the two films, and PET-MAD relaxed them, and then, with every mass set to 25 u, melted the middle of the stack at 5000 K, held it at 3200 K for 4.5 ps, cooled it to 1400 K in 9 ps and then to 100 K, and relaxed it. r²SCAN at 500 eV (PAW, Γ point, dipole correction) then relaxed it for up to 12 steps, towards 0.12 eV/Å. Atoms tagged 0 stayed where the potentials put them, and those tagged 2 moved as one body. The undoped stacks' and crystalline oxides' values were calculated beforehand in the DFT code, with the same PAW files. A threshold shift is the vacuum step of a blank, which is the same stack with a layer of HfO₂, less this stack's.", "check_against_measurements": "This method missed its check: for six elements, differences between mean shifts were 0.32 V off, where 0.25 was allowed and predicting no change gives 0.44. That supports a large change's direction, and not its size. The other quantities are unchecked. No measured shift was compared for V.", "limits": "There is no silicon channel, gate metal or fixed charge, and the layer was put at the interface by hand. The potentials have no explicit long-range electrostatics. PET-MAD's energies favour large dipoles more than r²SCAN's do, so it probably exaggerates differences between layers. The slab's free faces can set its gap. The melt's height is fixed by an assumed volume for each oxide, which the added thickness mostly repeats.", "note": "This is one small glass. Its step scatters from glass to glass by 0.6 to 1.2 V, depending on the layer, so only the mean of many is a prediction. A state's shares are as the DFT code divides it among the atoms, and another division would give other shares.", "zero_of_the_shifts": "The blank only adds HfO₂ to HfO₂, which should shift nothing, yet its vacuum step lies 0.26 ± 0.05 V from that of the stack with no layer, for an unknown cause. So the zero of these shifts is unsure by about that much, and those from the blank were mostly more negative than the measured ones.", "threshold_shift_of_all_cells_V": {"mean": -0.254, "standard_error": 0.067, "cells": 125, "mean_from_the_stack_with_no_layer": 0.003}, "r2SCAN": {"vacuum_step_hafnia_less_silica_eV": -1.76, "slab_gap_eV": 1.86, "highest_filled_state_shares": {"Si": 0.0, "O": 0.94, "Hf": 0.06, "V": 0.0}, "lowest_empty_state_shares": {"Si": 0.0, "O": 0.23, "Hf": 0.01, "V": 0.76}, "threshold_shift_V": -0.642, "largest_force_left_eV_per_angstrom": 0.073, "dopants": {"V": {"effective_coordination_number": 3.83, "oxygen_bond_angstrom": 1.727, "share_of_its_oxygens_on_Si": 0.19, "share_of_its_oxygens_on_Hf": 0.52}}, "Si_O_Si_bridges": 45, "oxygens_on_one_Si": 6, "O_O_bonds": 0}, "structure_from_the_learned_potentials": {"cell_angstrom": [10.5, 10.5, 30.0], "elements": "Si O O O O O Si Si Si O O Si O O O O Si O Si O O Si Si O O O Si O O Si O O Si Si O Si O Si O O Si Si Si O O O O O Si O O O O O O O O O Si O O O Si O Si O Si O O O Si O Hf Hf Hf O O O O O O O O O O O O Hf Hf Hf O O Hf Hf Hf O Hf Hf O Hf Hf O O O O O Hf O O O Hf Hf O Hf O O O Hf O Hf O O O O O O O O Hf O O O O O O Hf Hf Hf O Hf O O O O V O O O O V O O O O O O O O O V V O V O V O O O V O V O", "tags": "1110001011101001010110000001010001111000110010010101001010110110100101012222112221122111111211222121212111221111211122122111122222122121222111221111111111111111111111111111", "positions_angstrom": [[9.752, 5.882, 11.221], [9.084, 5.208, 9.909], [4.114, 10.155, 9.783], [1.648, 9.165, 5.682], [3.771, 7.743, 5.305], [7.476, 1.032, 5.946], [2.623, 2.228, 12.246], [8.667, 5.42, 8.359], [5.034, 5.064, 15.076], [1.564, 1.016, 12.281], [5.756, 3.898, 11.077], [5.131, 8.196, 6.092], [10.042, 9.721, 12.398], [7.151, 5.95, 8.239], [3.136, 3.356, 7.248], [5.969, 6.582, 11.504], [9.757, 3.975, 6.336], [7.502, 10.168, 18.632], [4.71, 3.02, 7.22], [3.776, 2.179, 11.101], [2.033, 4.32, 9.419], [0.182, 9.459, 6.299], [2.316, 7.725, 6.001], [6.136, 0.165, 7.968], [9.752, 8.157, 5.961], [8.655, 4.036, 7.525], [6.038, 0.501, 6.408], [2.004, 9.25, 11.251], [9.465, 2.635, 5.531], [2.09, 4.784, 10.982], [4.958, 1.707, 6.282], [1.26, 6.576, 5.582], [10.224, 6.617, 6.146], [3.536, 9.011, 10.798], [1.071, 3.051, 15.567], [5.197, 2.533, 10.368], [9.772, 4.204, 17.447], [5.891, 5.716, 7.25], [1.317, 1.88, 8.549], [0.708, 3.971, 7.053], [5.735, 10.361, 9.517], [5.146, 5.203, 11.871], [0.189, 0.71, 8.708], [9.818, 6.382, 7.718], [7.42, 8.649, 12.485], [0.458, 9.828, 7.874], [9.933, 0.17, 5.583], [6.117, 1.181, 10.43], [9.016, 1.282, 6.299], [1.73, 3.541, 11.949], [6.062, 6.858, 6.076], [0.045, 0.351, 10.239], [9.345, 1.273, 7.92], [4.539, 5.926, 8.142], [3.539, 7.616, 9.96], [2.402, 7.455, 7.611], [9.355, 7.449, 11.25], [9.585, 5.311, 5.408], [0.796, 10.304, 11.564], [3.568, 5.316, 11.436], [4.741, 8.423, 7.662], [4.66, 8.806, 11.983], [9.051, 8.432, 12.506], [5.104, 2.772, 8.764], [6.148, 8.224, 11.546], [5.697, 9.625, 5.585], [1.774, 3.389, 8.119], [0.879, 5.834, 11.193], [5.662, 4.224, 6.65], [7.677, 4.962, 18.631], [3.788, 7.325, 8.418], [6.434, 8.994, 10.109], [4.325, 4.576, 24.256], [7.826, 9.829, 24.274], [6.075, 1.912, 23.159], [7.825, 0.797, 22.881], [2.568, 7.489, 20.919], [3.252, 2.087, 17.007], [6.077, 8.534, 24.643], [4.326, 3.323, 22.671], [7.829, 8.578, 22.688], [5.895, 2.312, 17.145], [9.532, 7.729, 13.871], [6.073, 5.724, 24.688], [6.072, 0.478, 24.695], [6.166, 7.062, 17.33], [6.08, 2.156, 21.046], [2.506, 6.266, 19.147], [4.295, 8.89, 20.523], [6.121, 6.312, 19.259], [4.403, 10.357, 19.06], [4.325, 0.796, 22.874], [9.399, 6.153, 19.181], [0.695, 3.544, 20.535], [4.325, 9.83, 24.27], [0.825, 0.797, 22.874], [0.825, 4.578, 24.261], [7.837, 3.489, 20.567], [4.328, 8.576, 22.687], [2.65, 1.159, 19.162], [7.824, 4.576, 24.259], [9.339, 4.76, 20.65], [2.575, 0.48, 24.692], [9.575, 2.335, 21.071], [8.524, 3.752, 15.037], [2.646, 2.225, 21.04], [2.577, 7.166, 23.168], [9.572, 3.284, 24.634], [2.826, 4.825, 20.508], [0.75, 5.39, 19.464], [4.371, 3.646, 20.658], [0.698, 8.91, 20.68], [9.578, 8.537, 24.644], [7.89, 8.955, 20.608], [9.672, 7.401, 20.973], [2.715, 7.639, 17.109], [7.826, 6.052, 22.875], [9.574, 1.915, 23.163], [9.445, 6.937, 17.149], [9.577, 7.167, 23.169], [2.577, 5.725, 24.689], [6.149, 10.013, 20.799], [4.374, 2.394, 19.086], [0.89, 7.884, 18.856], [2.354, 10.06, 20.469], [2.576, 3.285, 24.626], [0.821, 3.324, 22.677], [9.576, 0.48, 24.695], [2.575, 1.913, 23.157], [7.825, 3.324, 22.674], [5.927, 7.468, 21.002], [9.575, 5.725, 24.689], [0.827, 6.049, 22.875], [8.494, 1.509, 16.647], [0.826, 8.575, 22.687], [6.05, 0.984, 19.353], [0.825, 9.831, 24.27], [6.076, 7.167, 23.167], [6.074, 3.282, 24.628], [7.772, 3.453, 17.079], [7.593, 2.405, 18.917], [9.572, 9.98, 20.636], [4.327, 6.049, 22.87], [2.575, 8.537, 24.641], [4.584, 3.391, 17.24], [9.14, 5.135, 12.549], [0.46, 8.582, 15.842], [1.952, 0.63, 15.209], [7.958, 6.285, 15.036], [2.535, 2.076, 15.333], [3.292, 2.324, 13.722], [3.878, 4.008, 15.646], [4.952, 9.148, 16.302], [4.552, 6.582, 15.335], [0.059, 5.569, 15.099], [5.308, 4.907, 13.48], [10.062, 10.098, 17.825], [4.328, 7.479, 18.979], [4.524, 4.813, 18.369], [1.409, 8.724, 17.333], [4.691, 7.668, 16.782], [2.079, 10.171, 17.697], [9.369, 7.796, 15.696], [6.073, 4.745, 20.655], [0.601, 4.49, 16.411], [1.119, 2.413, 18.986], [1.851, 5.172, 17.228], [6.145, 4.505, 16.167], [8.977, 5.2, 14.329], [8.348, 9.144, 15.989], [8.588, 10.437, 17.266], [7.813, 7.47, 19.284]]}, "structure_after_r2SCAN": {"cell_angstrom": [10.5, 10.5, 30.0], "elements": "Si O O O O O Si Si Si O O Si O O O O Si O Si O O Si Si O O O Si O O Si O O Si Si O Si O Si O O Si Si Si O O O O O Si O O O O O O O O O Si O O O Si O Si O Si O O O Si O Hf Hf Hf O O O O O O O O O O O O Hf Hf Hf O O Hf Hf Hf O Hf Hf O Hf Hf O O O O O Hf O O O Hf Hf O Hf O O O Hf O Hf O O O O O O O O Hf O O O O O O Hf Hf Hf O Hf O O O O V O O O O V O O O O O O O O O V V O V O V O O O V O V O", "tags": "1110001011101001010110000001010001111000110010010101001010110110100101012222112221122111111211222121212111221111211122122111122222122121222111221111111111111111111111111111", "positions_angstrom": [[9.767, 5.909, 11.171], [9.1, 5.184, 9.895], [4.104, 10.156, 9.769], [1.648, 9.165, 5.682], [3.771, 7.743, 5.305], [7.476, 1.032, 5.946], [2.6, 2.245, 12.185], [8.667, 5.42, 8.359], [4.954, 5.083, 14.974], [1.523, 1.053, 12.238], [5.746, 3.901, 11.054], [5.131, 8.196, 6.092], [10.032, 9.716, 12.395], [7.151, 5.95, 8.239], [3.136, 3.356, 7.248], [5.968, 6.594, 11.427], [9.757, 3.975, 6.336], [7.358, 10.329, 18.431], [4.71, 3.02, 7.22], [3.74, 2.192, 11.033], [2.016, 4.335, 9.403], [0.182, 9.459, 6.299], [2.316, 7.725, 6.001], [6.136, 0.165, 7.968], [9.752, 8.157, 5.961], [8.655, 4.036, 7.525], [6.038, 0.501, 6.408], [2.006, 9.27, 11.264], [9.465, 2.635, 5.531], [2.08, 4.809, 10.954], [4.958, 1.707, 6.282], [1.26, 6.576, 5.582], [10.224, 6.617, 6.146], [3.528, 9.018, 10.791], [1.028, 2.926, 15.458], [5.189, 2.533, 10.356], [9.72, 4.213, 17.299], [5.891, 5.716, 7.25], [1.317, 1.88, 8.549], [0.708, 3.971, 7.053], [5.723, 10.37, 9.508], [5.135, 5.228, 11.797], [0.189, 0.71, 8.708], [9.818, 6.382, 7.718], [7.414, 8.645, 12.454], [0.458, 9.828, 7.874], [9.933, 0.17, 5.583], [6.1, 1.178, 10.44], [9.016, 1.282, 6.299], [1.718, 3.574, 11.927], [6.062, 6.858, 6.076], [0.023, 0.332, 10.231], [9.345, 1.273, 7.92], [4.539, 5.926, 8.142], [3.526, 7.624, 9.956], [2.402, 7.455, 7.611], [9.343, 7.472, 11.167], [9.585, 5.311, 5.408], [0.781, 10.308, 11.556], [3.56, 5.339, 11.379], [4.741, 8.423, 7.662], [4.662, 8.808, 11.966], [9.041, 8.429, 12.44], [5.104, 2.772, 8.764], [6.141, 8.231, 11.509], [5.697, 9.625, 5.585], [1.774, 3.389, 8.119], [0.889, 5.879, 11.167], [5.662, 4.224, 6.65], [7.65, 5.149, 18.474], [3.788, 7.325, 8.418], [6.432, 9.005, 10.083], [4.198, 4.853, 24.082], [7.698, 10.106, 24.1], [5.948, 2.189, 22.985], [7.698, 1.074, 22.708], [2.428, 7.781, 20.758], [3.201, 2.066, 16.892], [5.949, 8.811, 24.469], [4.199, 3.6, 22.497], [7.701, 8.855, 22.514], [5.868, 2.328, 17.034], [9.516, 7.653, 13.776], [5.946, 6.001, 24.514], [5.944, 0.755, 24.521], [6.006, 7.254, 17.135], [5.978, 2.397, 20.865], [2.285, 6.593, 19.005], [4.197, 9.083, 20.336], [6.046, 6.498, 19.055], [4.307, 10.508, 18.873], [4.198, 1.073, 22.7], [9.343, 6.388, 19.121], [0.563, 3.649, 20.343], [4.197, 10.108, 24.097], [0.697, 1.074, 22.7], [0.698, 4.855, 24.087], [7.719, 3.741, 20.387], [4.2, 8.853, 22.513], [2.54, 1.332, 18.948], [7.696, 4.853, 24.085], [9.221, 5.004, 20.567], [2.448, 0.757, 24.518], [9.453, 2.546, 20.883], [8.504, 3.772, 14.868], [2.481, 2.544, 20.836], [2.449, 7.443, 22.994], [9.444, 3.561, 24.46], [2.952, 5.208, 20.228], [0.663, 5.493, 19.336], [4.286, 3.867, 20.477], [0.56, 9.215, 20.522], [9.451, 8.814, 24.47], [7.754, 9.158, 20.431], [9.535, 7.667, 20.84], [2.439, 7.687, 17.047], [7.698, 6.329, 22.702], [9.447, 2.192, 22.989], [9.518, 7.085, 17.039], [9.449, 7.444, 22.995], [2.45, 6.002, 24.515], [6.036, 10.248, 20.637], [4.265, 2.546, 18.936], [0.661, 8.056, 18.783], [2.234, 10.327, 20.322], [2.449, 3.562, 24.452], [0.693, 3.601, 22.503], [9.449, 0.757, 24.522], [2.448, 2.19, 22.983], [7.697, 3.602, 22.5], [5.825, 7.716, 20.802], [9.448, 6.002, 24.515], [0.699, 6.326, 22.701], [8.422, 1.58, 16.496], [0.698, 8.852, 22.513], [5.942, 1.192, 19.177], [0.698, 10.108, 24.096], [5.948, 7.444, 22.993], [5.946, 3.559, 24.454], [7.73, 3.567, 16.952], [7.54, 2.573, 18.778], [9.408, 10.232, 20.458], [4.199, 6.326, 22.696], [2.448, 8.814, 24.467], [4.562, 3.424, 17.107], [9.154, 5.167, 12.497], [0.342, 8.768, 15.621], [2.024, 0.518, 15.055], [8.063, 6.316, 15.125], [2.522, 1.993, 15.222], [3.305, 2.315, 13.64], [3.839, 3.979, 15.522], [4.606, 9.186, 16.057], [4.337, 6.546, 15.267], [0.141, 5.467, 14.983], [5.287, 4.965, 13.4], [9.905, 10.09, 17.661], [4.208, 7.607, 18.795], [4.684, 4.828, 18.122], [1.136, 8.862, 17.166], [4.454, 7.73, 16.638], [1.887, 10.262, 17.57], [9.223, 7.862, 15.575], [5.989, 4.984, 20.491], [0.615, 4.384, 16.326], [0.978, 2.524, 18.767], [1.841, 5.081, 17.16], [6.125, 4.532, 15.987], [9.038, 5.218, 14.267], [8.171, 9.193, 15.811], [8.444, 10.506, 17.078], [7.716, 7.668, 19.093]]}, "run_times": ["melt and quench of 2 cells with the learned potential PET-MAD, 64 runs (172 atoms): 2,081 to 5,936 s each on 4 vCPUs (AMD EPYC, Intel Xeon).", "r²SCAN relaxation, 128 runs (172 atoms): 104 to 733 s each on 16 vCPUs (AMD EPYC, Intel Xeon).", "HSE06 single point, 4 runs (172 atoms): 557 to 805 s each on 16 vCPUs (AMD EPYC)."]}